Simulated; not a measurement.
{"formula": "NiZr2S4", "space_group": "Cm", "property": "infrared spectrum", "method": {"name": "r²SCAN, from the harmonic vibrations at Γ and the Born charges", "program": "dft", "known_error": "In our tests of r²SCAN on 200 measured infrared and Raman lines of 41 crystals, half of the frequencies were within 1.6% and nine in ten within 7%, soft ones worst, but no intensity was compared with a measurement."}, "notes": ["By symmetry, the optical modes are 12A′ + 6A″, seen in both Raman and infrared spectra.", "Only a few kinds of bond are examined in naming a mode's motion, so it may also stretch others.", "The lines are at their harmonic, transverse frequencies. Stability away from Γ wasn't calculated. Intensities are areas, averaged over directions and for a mole of the formula as it's written. A relative one has the largest as 100. Brackets give the direction of the field that is absorbed. Only the main shares of the kinetic energy are given."], "caution": "Some of these results are doubtful; see the notes after them.", "structure": {"cell": {"a": 13.239, "b": 3.687, "c": 6.316, "beta": 118.49}, "sites": [["Ni", "2a", 0, 0, 0], ["Zr", "2a", 0.1767, 0, 0.8499], ["Zr", "2a", 0.6725, 0, 0.3342], ["S", "2a", 0.0494, 0, 0.3883], ["S", "2a", 0.3019, 0, 0.3035], ["S", "2a", 0.5443, 0, 0.8753], ["S", "2a", 0.8029, 0, 0.807]], "relaxed_in": "r²SCAN", "starting_structure": "a calculated one from the Materials Project"}, "values": {"infrared_active_lines": 18, "strongest_line_cm-1": null}, "ground_state": {"method": "r²SCAN", "program": "dft", "energy_above_hull_meV_per_atom": 0, "magnetic_order": "none"}, "notes_on_the_results": {"notes": ["In r²SCAN the least direct gap is only 0.18 eV, under our limit of 0.3 eV, below which the response to a field may not be converged. So the spectrum's numbers are only as calculated, and none but the number of lines counts as a value.", "The second strongest line, at 222 cm⁻¹, is 100% as strong as the strongest, so a small error could make them change places.", "The Born charges, as means over directions and each element's atoms, are −1.41 for Ni, 4.90 for Zr and −2.10 for S. A line's dipole needn't follow from the mean Born charges, since their principal values run from −2.41 to −0.13 for Ni, from 1.84 to 7.97 for Zr and from −3.23 to −0.80 for S.", "The remaining notes are on the crystal's structure and ground state.", "In r²SCAN, a gap as narrow as this crystal's is often half the real one, or less."]}, "run_times": {"this_property": ["r²SCAN DFPT Γ-point phonons, permittivity and Born charges with their ground state (7 atoms, 288 k-points, further k-points of its own for the field's response): 74 s on 16 vCPUs (AMD EPYC)."]}}